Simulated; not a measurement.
{"series": "dissociative adsorption, as the crystal changes (reaction: BCl₃(g) → BCl₂* + Cl*; face: (001)-2×1; cover of the other sites: none; site: whichever two nearby dimer atoms give the lowest path)", "what_changes": "the crystal", "about": "These values are gathered from the members' own records, and the series may have further members that aren't given here. A pair of members is compared in the methods that have both. The methods disagree on it if two put it in opposite orders, each by more than any stated margin, and it's otherwise too close to tell if one is within that margin. Signs are counted likewise. A percentage is null where the mean size is within the margin. Agreement between methods doesn't show that they're right.", "quantities": [{"quantity": "the adsorption energy, in eV", "methods_and_checks": ["Plane-wave PAW DFT on slabs in the DFT code, with no zero-point terms. A learned potential proposed the structures, r²SCAN+rVV10 converged them, and any other method is a single point on those. This sort of step missed our check against measurements. Against 3 measured activation energies of hydrides' and HCl's sticking on Si(001) and Ge(001), with zero-point terms added and the lowest of our mechanisms for each, r²SCAN+rVV10 was off by 0.33 eV on average (98% of their mean size), and too low in each. On the same structures the error was 0.26 eV (77%) in HSE06-D3(BJ), 0.21 eV (62%) in rev-vdW-DF2, 0.19 eV (57%) in RPBE. An apparent activation energy of sticking is only a rough measure of the saddle's energy from the gas. RPBE has no dispersion term, so can put a state that dispersion binds, as it does a large adsorbed molecule, far too high. The methods' agreement is therefore also counted without it."], "members": [{"member": "Ge, at whichever two nearby dimer atoms give the lowest path (bare Ge and bare Ge)", "r²SCAN+rVV10": -0.99, "HSE06-D3(BJ)": -1.08, "rev-vdW-DF2": -0.81, "RPBE": -0.04}, {"member": "Si, at whichever two nearby dimer atoms give the lowest path (bare Si and bare Si)", "note": "Its own record lists a doubt.", "r²SCAN+rVV10": -1.13, "HSE06-D3(BJ)": -1.28, "rev-vdW-DF2": -1.12, "RPBE": -0.32}], "agreement": {"margin": 0.03, "all methods but RPBE": {"on_each_member's_sign": {"agree": 2, "disagree": 0}, "on_each_pair's_order": {"agree": 1, "disagree": 0}}, "all methods": {"on_each_member's_sign": {"agree": 2, "disagree": 0}, "on_each_pair's_order": {"agree": 1, "disagree": 0}}, "HSE06-D3(BJ) against r²SCAN+rVV10": {"on_each_member's_sign": {"agree": 2, "disagree": 0}, "on_each_pair's_order": {"agree": 1, "disagree": 0}, "mean_difference": -0.12, "mean_absolute_difference_as_percent_of_the_mean_size": 11.3, "mean_absolute_difference_in_changes_between_members_as_percent_of_their_mean_size": 42.9}, "rev-vdW-DF2 against r²SCAN+rVV10": {"on_each_member's_sign": {"agree": 2, "disagree": 0}, "on_each_pair's_order": {"agree": 1, "disagree": 0}, "mean_difference": 0.095, "mean_absolute_difference_as_percent_of_the_mean_size": 9.0, "mean_absolute_difference_in_changes_between_members_as_percent_of_their_mean_size": 121.4}, "RPBE against r²SCAN+rVV10": {"on_each_member's_sign": {"agree": 2, "disagree": 0}, "on_each_pair's_order": {"agree": 1, "disagree": 0}, "mean_difference": 0.88, "mean_absolute_difference_as_percent_of_the_mean_size": 83.0, "mean_absolute_difference_in_changes_between_members_as_percent_of_their_mean_size": 100.0}}}, {"quantity": "the reaction energy, in eV", "methods_and_checks": ["Plane-wave PAW DFT on slabs in the DFT code, with no zero-point terms. A learned potential proposed the structures, r²SCAN+rVV10 converged them, and any other method is a single point on those. This sort of step missed our check against measurements. Against 3 measured activation energies of hydrides' and HCl's sticking on Si(001) and Ge(001), with zero-point terms added and the lowest of our mechanisms for each, r²SCAN+rVV10 was off by 0.33 eV on average (98% of their mean size), and too low in each. On the same structures the error was 0.26 eV (77%) in HSE06-D3(BJ), 0.21 eV (62%) in rev-vdW-DF2, 0.19 eV (57%) in RPBE. An apparent activation energy of sticking is only a rough measure of the saddle's energy from the gas. RPBE has no dispersion term, so can put a state that dispersion binds, as it does a large adsorbed molecule, far too high. The methods' agreement is therefore also counted without it."], "members": [{"member": "Ge, at whichever two nearby dimer atoms give the lowest path (bare Ge and bare Ge)", "r²SCAN+rVV10": -1.3, "HSE06-D3(BJ)": -1.37, "rev-vdW-DF2": -1.01, "RPBE": -0.44}, {"member": "Si, at whichever two nearby dimer atoms give the lowest path (bare Si and bare Si)", "note": "Its own record lists a doubt.", "r²SCAN+rVV10": -2.36, "HSE06-D3(BJ)": -2.45, "rev-vdW-DF2": -2.16, "RPBE": -1.51}], "agreement": {"margin": 0.03, "all methods but RPBE": {"on_each_member's_sign": {"agree": 2, "disagree": 0}, "on_each_pair's_order": {"agree": 1, "disagree": 0}}, "all methods": {"on_each_member's_sign": {"agree": 2, "disagree": 0}, "on_each_pair's_order": {"agree": 1, "disagree": 0}}, "HSE06-D3(BJ) against r²SCAN+rVV10": {"on_each_member's_sign": {"agree": 2, "disagree": 0}, "on_each_pair's_order": {"agree": 1, "disagree": 0}, "mean_difference": -0.08, "mean_absolute_difference_as_percent_of_the_mean_size": 4.4, "mean_absolute_difference_in_changes_between_members_as_percent_of_their_mean_size": 1.9}, "rev-vdW-DF2 against r²SCAN+rVV10": {"on_each_member's_sign": {"agree": 2, "disagree": 0}, "on_each_pair's_order": {"agree": 1, "disagree": 0}, "mean_difference": 0.245, "mean_absolute_difference_as_percent_of_the_mean_size": 13.4, "mean_absolute_difference_in_changes_between_members_as_percent_of_their_mean_size": 8.5}, "RPBE against r²SCAN+rVV10": {"on_each_member's_sign": {"agree": 2, "disagree": 0}, "on_each_pair's_order": {"agree": 1, "disagree": 0}, "mean_difference": 0.855, "mean_absolute_difference_as_percent_of_the_mean_size": 46.7, "mean_absolute_difference_in_changes_between_members_as_percent_of_their_mean_size": 0.9}}}]}